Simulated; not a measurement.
{"formula": "LiReBr6", "space_group": "C2/m", "property": "Bader charges", "method": {"name": "r²SCAN+rVV10, with Bader's analysis of the density", "program": "our DFT code", "known_error": "In our tests on over 100 crystals, our DFT code's and VASP's mean charges of an element differed by 0.01 e in the median, and by about 0.3 e at most, in perchlorates, where our DFT code's match a calculation with all the electrons."}, "notes": ["Sites are numbered by element in the order of the structure's list, and are given only where an element's atoms differ by 0.05 e or more.", "A Bader charge is not an oxidation state: in a salt it's usually smaller, and in an alloy it also counts how the atoms share the space.", "Our own script averages the atoms' charges, and gives any maximum of the density on a bond between two like atoms of a non-metal or metalloid to those atoms.", "Electrons between the atoms, as in an electride, count as an atom's unless the density has a maximum there.", "The values leave out spin–orbit coupling.", "The remaining notes are on the crystal's structure and ground state.", "Without a U, r²SCAN+rVV10 can turn an insulating oxide or halide with moments into a metal.", "The magnetic orders were compared without spin–orbit coupling, which is strong on Re, and can change which is lowest.", "r²SCAN+rVV10 can give a metal moments that are too large, or that the real one lacks, and can choose the wrong order."], "structure": {"cell": {"a": 6.544, "b": 11.112, "c": 6.406, "beta": 111.47}, "sites": [["Li", "2a", 0, 0, 0], ["Re", "2d", 0, 0.5, 0.5], ["Br", "4i", 0.272, 0, 0.73], ["Br", "8j", 0.237, 0.3406, 0.7446]], "relaxed_in": "r²SCAN+rVV10", "starting_structure": "a calculated one from the Alexandria database"}, "values": {"mean_charges_e": {"Li": 0.9, "Re": 1.57, "Br": -0.41}, "charges_of_unlike_sites_e": {"Br1": -0.36, "Br2": -0.44}, "mean_basin_volumes_Å3": {"Li": 3.8, "Re": 14.2, "Br": 33.1}}, "ground_state": {"method": "r²SCAN+rVV10", "program": "our DFT code", "energy_above_hull_meV_per_atom": 39, "magnetic_order": "ferromagnetic"}, "notes_on_the_results": {"notes": ["The remaining notes are on the crystal's structure and ground state.", "Spin–orbit coupling takes the ground state's density of states at the Fermi level from 0.45 to 0.32 per eV per atom."]}, "run_times": {"this_property": ["Our DFT code, r²SCAN+rVV10 single point with Bader charges (8 atoms, 8×8×8 k-mesh, spin-polarised): 45 s on 16 vCPUs (Intel Xeon)."]}}